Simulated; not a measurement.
{"formula": "C2H5Li2NO6S", "space_group": "Pna2_1", "property": "spin–orbit splittings at the band edges", "method": {"name": "r²SCAN with spin–orbit coupling", "program": "dft", "known_error": "In our tests on 11 semiconductors with no atom heavier than tellurium, r²SCAN's split-off energies were typically 5% under the measured ones (in Carrier and Wei, arXiv:cond-mat/0403409), while its gaps are usually too narrow, and its spin splittings have had only one test against measurement (Sakano et al., arXiv:1205.3005)."}, "notes": ["The bands, and so the gap, were made self-consistent with spin–orbit coupling, with no atom moved.", "Coordinates of k are in the reciprocal axes of the conventional cell.", "The remaining notes are on the crystal's structure and ground state.", "The gap in r²SCAN+rVV10 is typically 20 to 30% too narrow, by our tests."], "structure": {"cell": {"a": 16.231, "b": 4.934, "c": 7.566}, "sites": [["Li", "4a", 0.1926, 0.2234, 0], ["Li", "4a", 0.2059, 0.2243, 0.4397], ["C", "4a", 0.0519, 0.7053, 0.6987], ["C", "4a", 0.0926, 0.4315, 0.7245], ["O", "4a", 0.0771, 0.7433, 0.2413], ["O", "4a", 0.0976, 0.3379, 0.8779], ["O", "4a", 0.1186, 0.3203, 0.5859], ["O", "4a", 0.1909, 0.4238, 0.2212], ["O", "4a", 0.1935, 0.8407, 0.0544], ["O", "4a", 0.2095, 0.8473, 0.3744], ["N", "4a", 0.0113, 0.7991, 0.8624], ["H", "4a", 0.015, 0.0127, 0.3423], ["H", "4a", 0.0055, 0.6923, 0.5947], ["H", "4a", 0.0354, 0.3291, 0.4013], ["H", "4a", 0.0521, 0.8076, 0.9657], ["H", "4a", 0.0983, 0.8545, 0.6604], ["S", "4a", 0.1669, 0.7144, 0.2241]], "relaxed_in": "r²SCAN+rVV10", "starting_structure": "a measured one from the Crystallography Open Database"}, "values": {"r²SCAN_gap_without_the_coupling_eV": 5.94, "r²SCAN_gap_with_the_coupling_eV": 5.94, "valence_top_at": "Γ", "conduction_bottom_at": "zone-boundary point k = (0.5, 0.5, 0)", "valence_spin_splitting_meV": 0, "valence_spin_splitting_coefficient_α_eV_Å": "under 0.05", "conduction_spin_splitting_meV": 0}, "ground_state": {"method": "r²SCAN+rVV10", "program": "dft", "energy_above_hull_meV_per_atom": 57, "magnetic_order": "none"}, "notes_on_the_results": {"notes": ["Without the coupling, neither edge is a threefold level that lies clear of the other bands, so no split-off energy is given.", "Spins at the valence edge: the band's two branches lie within 1 meV of each other. Near Γ they have no splitting that is linear in k, or one with a coefficient under 0.05 eV Å.", "Spins at the conduction edge: the band's two branches lie within 1 meV of each other. At the zone-boundary point k = (0.5, 0.5, 0) the level is fourfold, or nearly, so no one linear coefficient describes it."]}, "run_times": {"this_property": ["r²SCAN single point (68 atoms, 16 k-points): 17 s on 4 vCPUs (AMD EPYC).", "r²SCAN single point (68 atoms, 64 k-points): 20 s on 16 vCPUs (AMD EPYC).", "r²SCAN single point with band energies, 3 runs (68 atoms, 16 k-points): from 18 s (bands at 19 k-points) to 35 s (bands at 48 k-points) on 16 vCPUs (AMD EPYC), summing to 72 s.", "r²SCAN+SOC single point with band energies (68 atoms, 16 k-points, with a search for the band edges over many further k-points): 3.1 min on 16 vCPUs (AMD EPYC).", "Together these used 76 vCPU-minutes."]}}